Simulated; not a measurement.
{"formula": "Ag5Os2Cl12", "space_group": "P-1", "property": "relaxed structure and formation energy", "method": {"name": "r²SCAN+rVV10", "program": "dft"}, "notes": ["The values with spin–orbit coupling rest on a further run, with no atom moved. All the others leave it out.", "The hull is built from a list of measured and predicted phases of these elements, in the same method. Most of those were relaxed by a learned potential and then loosely by DFT, which in a few left the potential's cell as it was.", "In our tests the cohesive energies of 22 transition metals missed by 0.4 eV per atom on average, and a compound carries its elements' errors in proportion.", "The states at the Fermi level are averaged over about 0.1 eV.", "A label such as Ag1 counts that element's sites, in the structure's order.", "The formation energy is relative to fcc Ag, hcp Os and Cl₂ molecules.", "Our list of phases has no other structure of this formula, so none was compared."], "caution": "Some of these results are doubtful; see the notes after them.", "structure": {"cell": {"a": 7.59, "b": 7.321, "c": 9.122, "alpha": 109.98, "beta": 105.77, "gamma": 90.61}, "sites": [["Ag", "1a", 0, 0, 0], ["Ag", "2i", 0.0425, 0.5643, 0.2115], ["Ag", "2i", 0.4328, 0.6459, 0.9205], ["Os", "2i", 0.387, 0.9894, 0.5535], ["Cl", "2i", 0.1278, 0.7501, 0.8102], ["Cl", "2i", 0.1268, -0.057, 0.3385], ["Cl", "2i", 0.3361, 0.6624, 0.4982], ["Cl", "2i", 0.2321, 0.363, 0.0228], ["Cl", "2i", 0.3196, 0.3045, 0.6478], ["Cl", "2i", 0.5392, 1.0194, 0.8148]], "relaxed_in": "r²SCAN+rVV10", "before_relaxation": {"source": "a calculated one from the Alexandria database", "space_group": "P-1", "cell": {"a": 8.252, "b": 9.114, "c": 9.144, "alpha": 107.95, "beta": 97.64, "gamma": 108.52}, "sites": [["Ag", "1a", 0, 0, 0], ["Ag", "2i", 0.1896, 0.5641, 0.1779], ["Ag", "2i", 0.4646, 0.7179, 0.9096], ["Os", "2i", 0.3842, 0.999, 0.5548], ["Cl", "2i", 0.1571, 0.6166, 0.9142], ["Cl", "2i", 0.1826, 0.0096, 0.3657], ["Cl", "2i", 0.2135, 0.7191, 0.4744], ["Cl", "2i", 0.2377, 0.2684, 0.1006], ["Cl", "2i", 0.4523, 0.278, 0.6911], ["Cl", "2i", 0.477, 0.987, 0.7986]]}}, "values": {"formation_energy_eV_per_atom": -0.612, "energy_above_hull_meV_per_atom": 58, "cohesive_energy_eV_per_atom": 3.18, "band_gap_eV": 0.0, "states_at_fermi_level_per_eV_per_atom": 0.31, "unenhanced_sommerfeld_coefficient_mJ_per_K2_per_mol_of_atoms": 0.72, "density_g_per_cm3": 4.9, "volume_Å3_per_atom": 23.97, "magnetic_order": "none", "formation_energy_with_spin_orbit_eV_per_atom": -0.61, "band_gap_with_spin_orbit_eV": 0.0, "states_at_fermi_level_with_spin_orbit_per_eV_per_atom": 0.31, "dimensions_of_bonding": 3, "is_polar": false, "nearest_neighbours_Å": {"Os–Os": 2.22, "Os–Cl": 2.28, "Ag–Cl": 2.46}, "neighbours": {"Ag1": "6 Cl (2 at 2.46, 2 at 3.09 and 2 at 3.15 Å, the nearest two 180° apart) [2 more Cl at 3.47 Å]", "Ag2": "6 Cl (5 at 2.55 to 2.80 and 1 at 3.35 Å)", "Ag3": "6 Cl at 2.46 to 3.35 Å and 1 Ag at 3.01 Å [2 more Cl at 3.76 Å]", "Os": "1 Os at 2.22 Å and 4 Cl (2 at 2.28, 1 at 2.29 and 1 at 2.30 Å) [OsCl₄, all to one side, with angles of 85 to 154°]", "Cl1": "3 Ag (1 at 2.46, 1 at 2.50 and 1 at 2.55 Å)", "Cl2, Cl5 and Cl6": "1 Os at 2.28 to 2.30 Å and 2 Ag (1 at 2.61 to 2.78 and 1 at 3.15 to 3.35 Å)", "Cl3": "1 Os at 2.28 Å and 1 Ag at 2.80 Å (Os–Cl–Ag 99°)", "Cl4": "5 Ag (3 at 2.46 to 2.75 and 2 at 3.08 to 3.09 Å)"}, "shortest_distances_of_other_pairs_Å": {"Ag–Os": 3.87}, "lowest_mixture_of_other_formulas": [{"formula": "Ag2OsCl6", "space_group": "P-1", "share_of_atoms": 0.829, "formation_energy_eV_per_atom": -0.681, "structure_is_from": "our own calculations"}, {"formula": "AgCl", "space_group": "Fm-3m", "share_of_atoms": 0.158, "formation_energy_eV_per_atom": -0.673, "structure_is_from": "the Materials Project"}, {"formula": "Os", "share_of_atoms": 0.013}], "energy_above_that_mixture_meV_per_atom": 58}, "notes_on_the_results": {"notes": ["DFT reaches this structure both by itself and after a learned potential has taken the relaxation's first steps. No distortion of lower symmetry was looked for, except any that an order of spins or orbitals brings, so the crystal may be unstable against one.", "The crystal's relaxation moved far from the starting structure.", "Through its 6 Cl, Ag1 shares edges with 4 Ag, and corners with 6 Ag (Ag–Cl–Ag 117 to 160°) and 2 Os. Through its 6 Cl, Ag2 shares a face with 1 Ag, edges with 3 Ag and 1 Os, and corners with 3 Ag (Ag–Cl–Ag 108 to 136°) and 1 Os. Through its 6 Cl, Ag3 shares a face with 1 Ag, edges with 2 Ag, and corners with 6 Ag (Ag–Cl–Ag 108 to 160°) and 3 Os. Through its 4 Cl, Os shares an edge with 1 Ag, and corners with 5 Ag.", "No lower state came from starting with parallel or opposed spins.", "In our runs, under 1% of the halogen-rich crystals that began from a measured structure were metals without moments. So the real crystal may distort, split its valences or take moments, and have a gap, though HSE06 seldom opened one in such a metal's own structure."], "on_the_method": {"known_error": "On compounds with a large volume per atom in our tests, it missed measured formation enthalpies by 0.06 eV per atom and volumes by 1.7% on average. Its competing phases and elements may have used any of our builds. Put on one zero, their energies agreed within 0.13 meV per atom in nine of ten, but about one magnetic run in fifty ended in another state."}}, "run_times": {"relaxation_and_ground_state": ["The learned potential PET-MAD, first guess at the structure, which DFT may not use (19 atoms): 26 s on 4 vCPUs (AMD EPYC).", "r²SCAN+rVV10 single point, 23 runs: from 7 s (19 atoms, 48 k-points, light settings) to 1.9 min (38 atoms, 30 k-points, spin-polarised, light settings) on 16 vCPUs (Intel Xeon), summing to 10 min.", "r²SCAN+rVV10 relaxation, 6 runs (19 atoms): from 12 s (36 k-points, 2 steps) to 7.4 min (96 k-points, spin-polarised, 18 steps) on 16 vCPUs (Intel Xeon), summing to 16 min.", "r²SCAN+rVV10 single point with band energies (19 atoms, 120 k-points, bands at 294 k-points): 62 s on 16 vCPUs (Intel Xeon).", "r²SCAN+rVV10 single point with density of states (19 atoms, 48 k-points, 384-point k-mesh for the density of states): 35 s on 16 vCPUs (Intel Xeon).", "r²SCAN+rVV10+SOC single point with density of states (19 atoms, 48 k-points, 384-point k-mesh for the density of states): 2.5 min on 16 vCPUs (Intel Xeon).", "Together these used 8.3 vCPU-hours."]}}